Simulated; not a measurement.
{"formula": "CsWSbO6", "space_group": "Ima2", "property": "spin–orbit splittings at the band edges", "method": {"name": "r²SCAN with spin–orbit coupling", "program": "dft", "known_error": "In our tests on 11 semiconductors with no atom heavier than tellurium, r²SCAN's split-off energies were typically 5% under the measured ones (in Carrier and Wei, arXiv:cond-mat/0403409), while its gaps are usually too narrow, and its spin splittings have had only one test against measurement (Sakano et al., arXiv:1205.3005)."}, "notes": ["The bands, and so the gap, were made self-consistent with spin–orbit coupling, with no atom moved.", "Coordinates of k are in the reciprocal axes of the conventional cell.", "The remaining notes are on the crystal's structure and ground state.", "In a wide-gap oxide of Ti, V, Nb, Ta, Mo or W, the gap in r²SCAN is typically 0 to 15% below the measured edge of absorption, by our tests."], "structure": {"cell": {"a": 7.213, "b": 10.262, "c": 7.44}, "sites": [["Cs", "4b", 0.25, 0.1276, 0], ["W", "4b", 0.25, 0.7418, 0.2639], ["Sb", "4a", 0, 0, 0.4866], ["O", "4b", 0.25, 0.0733, 0.4859], ["O", "4b", 0.25, 0.6862, 0.4914], ["O", "8c", 0.0644, 0.6272, 0.1773], ["O", "8c", 0.0642, 0.6293, 0.7988]], "relaxed_in": "r²SCAN", "starting_structure": "a calculated one from the Materials Project"}, "values": {"r²SCAN_gap_without_the_coupling_eV": 3.36, "r²SCAN_gap_with_the_coupling_eV": 3.34, "valence_top_at": "near k = (0.57, 0, 0.01)", "conduction_bottom_at": "near k = (0.07, 0, 0.01)", "valence_spin_splitting_meV": 0, "conduction_spin_splitting_meV": 36, "conduction_spin_splitting_coefficient_α_eV_Å": 0.29}, "ground_state": {"method": "r²SCAN", "program": "dft", "energy_above_hull_meV_per_atom": 0, "magnetic_order": "none"}, "notes_on_the_results": {"notes": ["Without the coupling, neither edge is a threefold level that lies clear of the other bands, so no split-off energy is given.", "Spins at the valence edge: the band's two branches lie within 1 meV of each other. The edge is a valley away from the k-points at which time reversal makes them meet, so it has no linear coefficient.", "Spins at the conduction edge: the band's two branches lie 36 meV apart. The edge lies 0.062 Å⁻¹ from Γ, where time reversal makes them meet, and 8.1 meV lower than the band there. Near Γ they part by 2αk, with a linear coefficient α of 0.29 eV Å along [1 0 0], 0.17 along [0 1 0], and next to nothing at right angles to both. The spins turn the opposite way to k as k goes round the point, in Dresselhaus's pattern. Their component along any one axis makes up at most 77% of their squared length, with each direction of k weighted by its splitting squared. Rashba's pattern makes up 8% of the spins' squared length, with the same weights."]}, "run_times": {"this_property": ["r²SCAN+SOC single point with band energies (18 atoms, 45 k-points, with a search for the band edges over many further k-points): 85 s on 16 vCPUs (Intel Xeon)."]}}